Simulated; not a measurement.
{"formula": "Cu2FeGeS4", "space_group": "Pmn2_1", "property": "magnetic ordering temperature, exchange couplings and magnons", "method": {"name": "r²SCAN fit to collinear orders' energies, with a classical Monte Carlo", "program": "The DFT code and UppASD 6.0.2", "known_error": "On insulators in our tests, it came within a quarter of the measured ordering temperature for 8 of 17, and was mostly too high."}, "notes": ["The couplings are from the energies of collinear orders, with the relaxed crystal held. 17 runs were made, in cells of up to 32 atoms. The k-meshes have 32 to 72 points.", "The Curie–Weiss temperature is much rougher than an ordering temperature, and can have the wrong sign where couplings compete.", "A coupling's neighbours are the number of such pairs that an atom of its first site has, on average.", "With the same couplings, quantum spins S would have mean-field and Curie–Weiss temperatures (S + 1)/S times as large as these classical ones.", "For Cr, Mn, Fe and Ni, r²SCAN's couplings are about 1.2 to 2.2 times too strong (judging by Alaei et al., arXiv:2504.15764). Classical spins order too low, which partly hides that in the temperature.", "The remaining notes are on the crystal's structure and ground state.", "r²SCAN can choose the wrong magnetic order, or give one to a crystal that really has none."], "caution": "Some of these results are doubtful; see the notes after them.", "values": {"neel_temperature_K": 21, "mean_field_temperature_K": 31, "curie_weiss_temperature_K": -41, "model_keeps_the_order": true, "magnon_bandwidth_meV": 5.1, "fastest_magnon_speed_km_per_s": 3.4, "mean_spins_with_what_they_induce_μB": {"Fe": 4.0}, "chief_couplings": [{"pair": "Fe–Fe", "distance_Å": 5.27, "neighbours": 4, "spins": "half opposed", "J_meV": 0.3}, {"pair": "Fe–Fe", "distance_Å": 6.16, "neighbours": 2, "spins": "opposed", "J_meV": -0.81}, {"pair": "Fe–Fe", "distance_Å": 6.42, "neighbours": 2, "spins": "opposed", "J_meV": -1.4}, {"pair": "Fe–Fe", "distance_Å": 6.51, "neighbours": 4, "spins": "half opposed", "J_meV": -0.97}, {"pair": "Fe–Fe", "distance_Å": 7.47, "neighbours": 2, "spins": "opposed", "J_meV": -1.81}]}, "measured": ["Measured on Cu2FeGeS4 (briartite, I-42m): Néel temperature 12 K.", "Measured on Cu2FeGeS4 (I-42m): Néel temperature 12 K (for Fe, of the Fe moments, though another report gives 17 K)."], "structure": {"cell": {"a": 7.473, "b": 6.416, "c": 6.164}, "sites": [["Cu", "4b", 0.2492, 0.1719, 0], ["Fe", "2a", 0, 0.3385, 0.4906], ["Ge", "2a", 0, 0.6688, 0.993], ["S", "2a", 0, 0.3386, 0.8689], ["S", "2a", 0, 0.6736, 0.3602], ["S", "4b", 0.2541, 0.1636, 0.37]], "relaxed_in": "r²SCAN", "starting_structure": "a calculated one from the Open Quantum Materials Database"}, "ground_state": {"method": "r²SCAN", "program": "dft", "energy_above_hull_meV_per_atom": 9, "magnetic_order": "antiferromagnetic"}, "notes_on_the_results": {"notes": ["They are fitted to E = −Σ J e·e over pairs of unit vectors, so a positive J favours parallel spins. There are 6 couplings, out to 8.9 Å, which take in those of longer bonds. Of the couplings, 1 is too small to tell from none, and taken as none. The fit has no separate term for one bond within that reach, at 8.90 Å, so its coupling is either missing or taken in by others. The fit misses the energies by 0.39 meV per spin, where those energies span 9.5 meV per spin. So large a misfit could hide weak couplings that matter, so the results are rough.", "All of one atom's couplings add up to: Fe +8.04 meV. In such a sum each counts as positive where it favours this order. In the model, parallel spins lie 9.4 meV per spin above this order, with the structure held.", "In the model this order is stable against every small turn, so no spiral, canting or other order lies lower.", "The magnons are from linear spin-wave theory without anisotropy. The lowest branch's long waves travel at up to 2.4 km/s. Another branch, with little or no gap, reaches 3.4 km/s, by the same theory in our own scripts. The second is taken as the magnons' speed.", "The remaining notes are on the crystal's structure and ground state.", "The crystal lies 9 meV per atom above another structure of this formula, a measured one (COD 9012061) in space group I-42m.", "Without a U, the gap in r²SCAN of a compound with moments on an open d shell can be several times too narrow."]}, "run_times": {"this_property": ["r²SCAN single point, 16 runs (spin-polarised): from 19 s (32 atoms, 36 k-points) to 75 s (32 atoms, 32 k-points) on 16 vCPUs, summing to 11 min.", "r²SCAN single point (16 atoms, 72 k-points, spin-polarised): 73 s on 4 vCPUs (Intel Xeon).", "UppASD, classical Heisenberg Monte Carlo temperature scan with the model's ground state and spin waves (4 spins and 28 couplings per cell, supercells of some thousands of spins): 14 s on 16 vCPUs (Intel Xeon).", "Together these used 3.2 vCPU-hours."]}}